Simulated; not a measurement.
{"formula": "Ba3YSn2O9", "space_group": "P-3m1", "property": "Bader charges", "method": {"name": "r²SCAN, with Bader's analysis of the density", "program": "our DFT code", "known_error": "In our tests on over 100 crystals, our DFT code's and VASP's mean charges of an element differed by 0.01 e in the median, and by about 0.3 e at most, in perchlorates, where our DFT code's match a calculation with all the electrons."}, "notes": ["A Bader charge is not an oxidation state: in a salt it's usually smaller, and in an alloy it also counts how the atoms share the space.", "Our own script averages the atoms' charges, and gives any maximum of the density on a bond between two like atoms of a non-metal or metalloid to those atoms.", "Electrons between the atoms, as in an electride, count as an atom's unless the density has a maximum there.", "The values leave out spin–orbit coupling.", "The remaining notes are on the crystal's structure and ground state.", "r²SCAN can give a metal moments that are too large, or that the real one lacks, and can choose the wrong order."], "caution": "The crystal's structure or ground state is in some doubt; see the notes after the results.", "structure": {"cell": {"a": 5.97, "c": 7.335}, "sites": [["Ba", "1a", 0, 0, 0], ["Ba", "2d", "1/3", "2/3", 0.3319], ["Y", "1b", 0, 0, 0.5], ["Sn", "2d", "1/3", "2/3", 0.8382], ["O", "3e", 0.5, 0, 0], ["O", "6i", 0.1726, 0.8274, 0.6781]], "relaxed_in": "r²SCAN", "starting_structure": "a calculated one from the Alexandria database"}, "values": {"mean_charges_e": {"Ba": 1.59, "Y": 2.2, "Sn": 2.56, "O": -1.34}, "mean_basin_volumes_Å3": {"Ba": 23.0, "Y": 11.6, "Sn": 9.6, "O": 14.1}}, "ground_state": {"method": "r²SCAN", "program": "our DFT code", "energy_above_hull_meV_per_atom": 37, "magnetic_order": "ferromagnetic", "kind_of_order_is_decided_in_this_method": false}, "notes_on_the_results": {"notes": ["The remaining notes are on the crystal's structure and ground state.", "The magnetic order is undecided, since the lowest states are too close to rank with confidence.", "The ground state's Fermi level lies about 0.2 eV below a gap of about 3.4 eV, with 1 hole between them for every 15 atoms. The crystal's carriers and moments are those of holes in its anions' p bands. A functional without exact exchange spreads such holes too far, and so can a hybrid on the same symmetric structure. A real crystal would probably trap them, on single anions or in bonds between two, and not be a magnetic metal."]}, "run_times": {"this_property": ["Our DFT code, r²SCAN single point with Bader charges (15 atoms, 525 k-points, spin-polarised): 29 s on 16 vCPUs (AMD EPYC)."]}}